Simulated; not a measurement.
{"formula": "Li2In2SiSe6", "space_group": "Cc", "property": "relaxed structure and ground state", "method": {"name": "revPBE", "program": "dft", "in_general": "The crystal is relaxed with density functional theory in a plane-wave PAW code, using revPBE, a GGA functional, with spin. DFT starts from a learned potential's guess (PET-MAD or PET-OMat) where that lies near the starting structure, and from the starting structure too where the guess goes far. A few collinear magnetic orders are tried wherever a moment survives, and the relaxation keeps the starting symmetry unless such an order lowers it. All this is at 0 K, for perfectly ordered crystals, without zero-point energy, spin–orbit coupling, a Hubbard U or long-range dispersion forces."}, "values": {"volume_Å3_per_atom": 27.89, "density_g_per_cm3": 4.03, "formation_energy_eV_per_atom": -0.735, "band_gap_eV": 1.6, "least_direct_gap_eV": 1.6, "magnetic_order": "none"}, "structure": {"cell": {"a": 13.044, "b": 7.683, "c": 12.988, "beta": 109.49}, "sites": [["Li", "4a", 0, 0.1038, 0], ["Li", "4a", 0.2075, 0.2971, 0.6616], ["In", "4a", 0.016, 0.4068, 0.3079], ["In", "4a", 0.3443, 0.0641, 0.0054], ["Si", "4a", 0.2715, 0.2257, 0.249], ["Se", "4a", 0.0132, 0.2568, 0.4909], ["Se", "4a", 0.2005, 0.2505, 0.0629], ["Se", "4a", 0.2052, 0.0203, 0.8023], ["Se", "4a", 0.2215, 0.4715, 0.3225], ["Se", "4a", 0.3935, 0.2293, 0.6192], ["Se", "4a", 0.4575, 0.243, 0.3049]], "relaxed_in": "revPBE", "starting_structure": "a measured one from the Crystallography Open Database", "before_relaxation": {"space_group": "Cc", "cell": {"a": 12.621, "b": 7.379, "c": 12.58, "beta": 109.7}, "sites": [["Li", "4a", 0, 0.099, 0], ["Li", "4a", 0.2094, 0.312, 0.6569], ["In", "4a", 0.0208, 0.4053, 0.3112], ["In", "4a", 0.3433, 0.0672, 0.0079], ["Si", "4a", 0.2745, 0.2318, 0.2524], ["Se", "4a", 0.0157, 0.2563, 0.4948], ["Se", "4a", 0.1995, 0.2632, 0.0634], ["Se", "4a", 0.2034, 0.0186, 0.8032], ["Se", "4a", 0.2287, 0.4793, 0.3331], ["Se", "4a", 0.3962, 0.2323, 0.6213], ["Se", "4a", 0.4631, 0.2473, 0.3029]]}}, "measured": ["Measured at an unlisted temperature: a = 12.621 Å, b = 7.379 Å, c = 12.580 Å and β = 109.70° (Yin et al., Inorganic Chemistry, 2012; COD 4329225). The relaxed volume is 11.2% larger. In the measured cell, the relaxed fractional coordinates put every atom within 0.14 Å of its measured place."], "notes_on_the_results": {"notes": ["Relaxed Li₂In₂SiSe₆: space group Cc, 22 atoms in the primitive cell, 27.89 Å³ per atom, 4.03 g/cm³", "Neighbours: Li1 has 4 Se at 2.68 to 2.78 Å [LiSe₄, with angles of 89 to 123°]. Li2 has 4 Se at 2.70 to 2.81 Å [LiSe₄, with angles of 90 to 120°]. In1 and In2 have 4 Se at 2.65 to 2.69 Å [InSe₄ tetrahedron, angles 92 to 118°]. Si has 4 Se (1 at 2.28, 2 at 2.29 and 1 at 2.31 Å) [SiSe₄ tetrahedron, angles 104 to 115°]. Se1 and Se5 have 2 In at 2.65 to 2.66 Å and 2 Li at 2.71 to 2.78 Å. Se2, Se3, Se4 and Se6 have 1 Si at 2.28 to 2.31 Å, 1 In at 2.66 to 2.69 Å and 1 Li at 2.68 to 2.81 Å. The shortest In–Si distance is 3.80 Å, Li–Si 3.84 Å and In–In 3.94 Å.", "DFT ends in this structure both from the starting structure and from a learned potential's guess.", "Formation energy: −0.735 eV per atom, from bcc Li (space group Im-3m), tetragonal In (space group I4/mmm), Si (space group Fd-3m) and trigonal Se (space group P3_121).", "Magnetism: no moments survive from a start with parallel spins.", "Band gap (revPBE): 1.60 eV, direct, at Γ."]}, "run_times": {"this_calculation": ["The learned potential PET-MAD, first guess at the structure, which DFT may not use (22 atoms): 19 s on 4 vCPUs (AMD EPYC).", "revPBE single point, 3 runs (22 atoms): from 32 s (18 k-points, spin-polarised) to 40 s (64 k-points) on 4 vCPUs (AMD EPYC), summing to 1.8 min.", "revPBE relaxation (22 atoms, 18 k-points, 8 steps): 33 s on 16 vCPUs (Intel Xeon).", "revPBE relaxation (22 atoms, 15 k-points, 6 steps): 28 s on 4 vCPUs (AMD EPYC).", "revPBE single point with band energies (22 atoms, 18 k-points, bands at 50 k-points): 64 s on 16 vCPUs (Intel Xeon).", "revPBE single point with band energies (22 atoms, 18 k-points, bands at 5 k-points): 22 s on 4 vCPUs (AMD EPYC).", "Together these used 38 vCPU-minutes."]}}